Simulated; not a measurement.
{"material": "I4/mmm Mn₂Au(001) on Pm-3m YAg(100)", "family": "joints between two conductors", "design": {"substrate": "YAg", "film": "Mn2Au", "fit": 1}, "method": "One abrupt interface between two stoichiometric slabs in vacuum, at 0 K, with the film strained to the substrate. Indices are on the axes of each space group's standard setting. Each crystal was relaxed beforehand in r²SCAN+rVV10 in VASP. The learned potential PET-MAD ranked its faces and endings, and with D3 chose the arrangement, and but for magnetic metals and some other magnets set the film's thinning and inner displacements and each slab's far face, which DFT holds as they are. On earlier builds of our DFT code (PAW, 480 eV, dipole correction), r²SCAN+rVV10 first relaxed up to 6 Å on each side of the interface, and the same atoms of each slab alone, for up to three pairs of endings. The values are those of the pair with the highest work of separation less the cost of its two cuts, which is the potential's less what the bare slabs gain in DFT.", "check_against_measurements": {"summary": "The works were compared with published values for 30 pairs. The 6 pairs of solid elements, whose values rest on estimated surface energies, were 0.27 J/m² off (root mean square), but the 24 of a metal on a carbide, nitride or boride, mostly measured as liquid drops and then raised by 28% (the median by which the solid metals' calculated surface energies exceed their liquids' measured surface tensions), were 1.3 J/m² too high on average, and their differences hardly beat predicting none (1.15 against 1.26 J/m²). The work functions of 41 faces, nearly all of elements, were 0.31 eV off, and 0.11 eV too low on average. Works between other compounds, and the distance, are unchecked. About a fifth of the library was added after this comparison: most of its magnets, ordered alloys and semimetals, every crystal of over 24 atoms, and those with Pr, Nd or a noble gas.", "properties": {"work of separation": {"bar": "missed, with an error in a change of 1.18 J/m², against a bar of 0.45 and 1.44 for predicting no change", "least_change_taken_as_resolved": "1.45 J/m²"}, "contact potential": {"bar": "missed, with an error in a change of 0.41 eV, against a bar of 0.30 and 0.82 for predicting no change", "least_change_taken_as_resolved": "0.45 eV"}}}, "warnings": ["r²SCAN often makes a magnetic metal's moments too large, as it may Mn₂Au's.", "Nothing tests how far the two crystals would react in time, or whether this interface could be grown. Other faces, endings or oxygen contents can give very different values."], "caution": "Some of these results are doubtful; see the notes after them.", "substrate": {"formula": "YAg", "space_group": "Pm-3m", "lattice_lengths_A": [3.61, 3.61, 3.61], "face": "(100)", "cells_in_the_ending": 1, "outer_planes_before_relaxing": "Y, Ag at 1.8 Å", "on_the_relaxed_bare_face": "each element's outermost atom lies at a depth of 0.0 Å for Y and 1.6 Å for Ag", "bare_work_function_eV": 3.32}, "film": {"formula": "Mn2Au", "space_group": "I4/mmm", "lattice_lengths_A": [3.306, 3.306, 8.453], "face": "(001)", "cells_in_the_ending": 1, "outer_planes_before_relaxing": "Au, Mn at 1.4 Å, Mn at 2.8 Å", "on_the_relaxed_bare_face": "each element's outermost atom lies at a depth of 0.0 Å for Au and 1.4 Å for Mn", "space_group_note": "The group is that without the spins. The cell was relaxed in a magnetic order of lower symmetry.", "note": "The lattice lengths are the unstrained crystal's, and the bare levels the strained film's.", "bare_work_function_eV": 4.67}, "fit": "5 cells of Mn₂Au(001) on 4 of YAg(100), with [120] along [010], in 52.1 Å² and 77 atoms; the film is strained by −2.3% and −2.3% in the plane and +2.6% along its normal", "values": {"work_of_separation_J_per_m2": 3.31, "shortest_distance_across_A": 2.84, "contact_potential_eV": 1.35}, "standard_errors": {}, "definitions": {"work_of_separation_J_per_m2": "The energy to part the interface into two relaxed slabs, with the film still strained.", "shortest_distance_across_A": "The shortest distance between an atom of the substrate and one of the film.", "contact_potential_eV": "The film's work function less the substrate's, on the bare faces that join."}, "search": ["the learned potential PET-MAD, with D3's dispersion, relaxed 32 placings of 4 pairs of endings, and has a work of separation of 3.39 J/m² for this one", "YAg ends, before relaxing and in one cell of its face, in Y, Ag at 1.8 Å", "Mn₂Au ends, before relaxing and in one cell of its face, in Au, Mn at 1.4 Å, Mn at 2.8 Å", "the potential has no spin, and was given V in place of Mn", "in the search, magnetic Mn₂Au kept its bulk's structure throughout"], "other_endings": ["in the same DFT with YAg ending in Ag, Y at 1.8 Å and Mn₂Au ending in Mn, Mn at 1.4 Å, Au at 2.8 Å, which ranks 0.78 J/m² behind: contact potential −0.13 eV and work of separation 2.52 J/m², with a bare work function of 4.02 eV for YAg, a bare work function of 3.89 eV for Mn₂Au and Mn–Ag nearest across (its joined cell's furthest atom, of Ag, moved 0.90 Å)", "in the same DFT with Mn₂Au ending in Mn, Mn at 1.4 Å, Au at 2.8 Å, which ranks 0.84 J/m² behind: contact potential +0.57 eV and work of separation 2.47 J/m², with a bare work function of 3.89 eV for Mn₂Au and Mn–Y nearest across (its joined cell's furthest atom, of Y, moved 0.73 Å)"], "bonding": "shortest distance across 2.84 Å (Au–Y, the film's atom first); contacts within 1.17 times their covalent radii and 0.7 Å of both atoms' shortest: Au–Y 30.7 per nm² at 2.84–3.40 Å", "magnetism": ["bulk Mn₂Au is antiferromagnetic, with 4.0 µB on Mn, which came lowest from 8 collinear starts in VASP's r²SCAN before it was relaxed, by 216 meV for each magnetic atom; longer and non-collinear orders weren't tried, and the real crystal's may differ", "in our DFT code, by Hirshfeld's partition and not in VASP's spheres, its magnetic atoms nearest the interface have 3.8 to 4.0 µB on Mn, against 3.9 µB on Mn at the bare face; inside the slab they have 3.8 µB on Mn", "Mn₂Au's cells are counted as magnetic ones, and its slab's moments needn't cancel", "with spins started as in the bulk, the joined cell has −2.2 µB, and its parts −1.4"], "moments_of_the_structures_atoms_bohr_magnetons": [-0.05, -0.06, -0.01, -0.0, -0.0, -0.02, 0.01, 0.05, -0.04, -0.06, -0.0, -0.0, -0.01, -0.02, 0.0, 0.05, -0.06, -0.06, -0.02, -0.0, -0.0, -0.02, -0.0, 0.05, -0.05, -0.06, -0.01, -0.0, -0.0, -0.02, 0.01, 0.05, -4.38, 3.89, 0.02, -3.8, 3.81, -0.0, -3.87, 3.83, 0.08, -4.38, 3.89, 0.02, -3.8, 3.81, -0.0, -3.87, 3.83, 0.09, -4.38, 3.89, 0.02, -3.8, 3.81, -0.0, -3.87, 3.84, 0.09, -4.38, 3.89, 0.02, -3.8, 3.81, -0.0, -3.75, 3.84, 0.07, -4.38, 3.89, 0.02, -3.8, 3.81, -0.02, -3.87, 3.98, 0.09], "structure": {"cell_A": [[7.22, 0.0, 0.0], [0.0, 7.22, 0.0], [0.0, 0.0, 40.32]], "symbols": "Ag Y Ag Y Ag Y Ag Y Ag Y Ag Y Ag Y Ag Y Ag Y Ag Y Ag Y Ag Y Ag Y Ag Y Ag Y Ag Y Mn Mn Au Mn Mn Au Mn Mn Au Mn Mn Au Mn Mn Au Mn Mn Au Mn Mn Au Mn Mn Au Mn Mn Au Mn Mn Au Mn Mn Au Mn Mn Au Mn Mn Au Mn Mn Au Mn Mn Au", "substrate_atoms": 32, "positions_from_the_learned_potential_A": [[1.81, 1.81, 6.99], [7.22, 7.22, 8.7], [1.81, 1.81, 10.53], [0.0, 0.0, 12.31], [1.8, 1.8, 14.12], [7.22, 0.01, 15.94], [1.81, 1.81, 17.4], [6.77, 6.62, 19.67], [1.81, 5.42, 6.99], [7.22, 3.61, 8.7], [1.81, 5.42, 10.53], [0.0, 3.61, 12.31], [1.8, 5.42, 14.12], [7.22, 3.62, 15.93], [1.8, 5.41, 17.78], [0.58, 3.16, 19.66], [5.42, 1.81, 6.99], [3.61, 7.22, 8.7], [5.42, 1.81, 10.53], [3.61, 0.0, 12.31], [5.42, 1.8, 14.12], [3.61, 7.21, 15.93], [5.41, 1.81, 17.8], [3.01, 0.43, 19.66], [5.42, 5.42, 6.99], [3.61, 3.61, 8.7], [5.42, 5.42, 10.53], [3.61, 3.61, 12.31], [5.42, 5.42, 14.12], [3.62, 3.6, 15.92], [5.41, 5.42, 17.4], [4.05, 4.19, 19.66], [3.24, 2.52, 33.33], [2.52, 0.36, 31.92], [3.24, 2.52, 30.45], [2.52, 0.36, 28.99], [1.8, 5.41, 27.58], [2.52, 0.36, 26.12], [3.24, 2.52, 24.66], [2.52, 0.36, 23.25], [3.24, 2.52, 21.78], [4.69, 6.85, 33.33], [3.97, 4.69, 31.92], [4.69, 6.85, 30.45], [3.97, 4.69, 28.99], [3.24, 2.52, 27.58], [3.97, 4.69, 26.12], [4.69, 6.85, 24.66], [3.97, 4.69, 23.25], [4.69, 6.85, 21.78], [0.36, 1.08, 33.33], [6.85, 6.13, 31.92], [0.36, 1.08, 30.45], [6.85, 6.13, 28.99], [6.13, 3.96, 27.58], [6.85, 6.13, 26.12], [0.36, 1.08, 24.66], [6.85, 6.13, 23.25], [0.36, 1.08, 21.78], [1.8, 5.41, 33.33], [1.08, 3.24, 31.92], [1.8, 5.41, 30.45], [1.08, 3.24, 28.99], [0.36, 1.08, 27.58], [1.08, 3.24, 26.12], [1.8, 5.41, 24.66], [1.08, 3.24, 23.25], [1.8, 5.41, 21.78], [6.13, 3.96, 33.33], [5.41, 1.8, 31.92], [6.13, 3.96, 30.45], [5.41, 1.8, 28.99], [4.69, 6.85, 27.58], [5.41, 1.8, 26.12], [6.13, 3.96, 24.66], [5.41, 1.8, 23.25], [6.13, 3.96, 21.78]], "relaxed_positions_A": [[1.81, 1.81, 6.99], [7.22, 7.22, 8.7], [1.81, 1.81, 10.53], [0.0, 0.0, 12.31], [1.8, 1.8, 14.12], [7.23, 0.02, 15.93], [1.82, 1.82, 17.4], [6.8, 6.67, 19.67], [1.81, 5.42, 6.99], [7.22, 3.61, 8.7], [1.81, 5.42, 10.53], [0.0, 3.61, 12.31], [1.8, 5.42, 14.12], [7.2, 3.62, 15.93], [1.8, 5.4, 17.78], [0.53, 3.18, 19.67], [5.42, 1.81, 6.99], [3.61, 7.22, 8.7], [5.42, 1.81, 10.53], [3.61, 0.0, 12.31], [5.42, 1.8, 14.12], [3.63, 7.21, 15.92], [5.4, 1.8, 17.78], [3.07, 0.41, 19.67], [5.42, 5.42, 6.99], [3.61, 3.61, 8.7], [5.42, 5.42, 10.53], [3.61, 3.61, 12.31], [5.42, 5.42, 14.12], [3.6, 3.59, 15.92], [5.41, 5.42, 17.4], [4.02, 4.13, 19.66], [3.24, 2.52, 33.25], [2.52, 0.35, 31.84], [3.24, 2.52, 30.38], [2.52, 0.35, 28.91], [1.8, 5.41, 27.5], [2.53, 0.35, 26.07], [3.23, 2.5, 24.6], [2.57, 0.25, 23.21], [3.09, 2.49, 21.78], [4.69, 6.85, 33.25], [3.97, 4.69, 31.84], [4.69, 6.85, 30.38], [3.97, 4.69, 28.91], [3.24, 2.52, 27.5], [3.96, 4.68, 26.07], [4.71, 6.84, 24.6], [3.86, 4.64, 23.21], [4.72, 6.7, 21.78], [0.36, 1.08, 33.25], [6.85, 6.13, 31.84], [0.36, 1.08, 30.38], [6.85, 6.13, 28.91], [6.13, 3.96, 27.5], [6.86, 6.14, 26.07], [0.37, 1.1, 24.6], [6.96, 6.18, 23.21], [0.51, 1.11, 21.78], [1.8, 5.41, 33.25], [1.08, 3.24, 31.84], [1.8, 5.41, 30.38], [1.08, 3.24, 28.91], [0.36, 1.08, 27.5], [1.07, 3.25, 26.07], [1.8, 5.41, 24.61], [1.03, 3.34, 23.21], [1.8, 5.41, 21.4], [6.13, 3.96, 33.25], [5.41, 1.8, 31.84], [6.13, 3.96, 30.38], [5.41, 1.8, 28.91], [4.69, 6.85, 27.5], [5.41, 1.8, 26.04], [6.11, 3.98, 24.6], [5.41, 1.8, 23.07], [6.1, 4.12, 21.78]], "largest_force_eV_per_A": 0.051}, "notes_on_the_results": {"warnings": [""]}, "run_times": ["structure search with the learned potential PET-MAD and D3 (77 atoms): 135 s on 16 vCPUs (AMD EPYC).", "r²SCAN+rVV10 relaxation of a slab in our DFT code, 5 runs (45 to 77 atoms): 42 to 1,040 s each on 16 vCPUs (AMD EPYC).", "r²SCAN+rVV10 single point of a slab in our DFT code, 3 runs (77 atoms): 376 to 592 s each on 60 vCPUs (AMD EPYC, Intel Xeon).", "r²SCAN+rVV10 relaxation of a slab in our DFT code, 2 runs (32 atoms): 62 to 101 s each on 16 vCPUs (AMD EPYC).", "r²SCAN+rVV10 single point of a slab in our DFT code, 4 runs (32 to 45 atoms): 21 to 80 s each on 16 vCPUs (AMD EPYC).", "r²SCAN+rVV10 single point of a slab, with spin, in our DFT code, 3 runs (77 atoms): 389 to 2,381 s each on 32 vCPUs (AMD EPYC, Intel Xeon).", "r²SCAN+rVV10 single point of a slab in our DFT code, 4 runs (32 atoms): 57 to 229 s each on 8 vCPUs (Intel Xeon).", "r²SCAN+rVV10 single point of a slab, with spin, in our DFT code, 2 runs (45 atoms): 98 to 154 s each on 16 vCPUs (Intel Xeon).", "r²SCAN+rVV10 relaxation of a slab in our DFT code, 2 runs (32 atoms): 75 to 92 s each on 8 vCPUs (Intel Xeon)."]}